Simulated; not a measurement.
{"formula": "Na3Tl3IrO8", "space_group": "R-3m", "property": "orbital make-up of the electronic states", "method": {"name": "r²SCAN, with Löwdin's projections of the states", "program": "our DFT code", "known_error": "In our tests on 61 crystals, our DFT code and VASP agreed within 0.05 eV on a centre and 1 point on a share nine times in ten, but another choice of orbitals often changes a share by 10 to 60% of itself, and typically moves a centre by 0.1 eV, or by 0.3 for an early metal's d and 0.7 for a metal's p."}, "notes": ["Our DFT code projects the states on free atoms' orbitals, made orthogonal by Löwdin's method, and our own script averages over energy, so counts and shares are approximate.", "A shell's centre is the mean energy of the middle 80% of its filled states, over all its element's atoms, and its marks are the means around their 10% and 90% points. Its count includes its share of the bonds, so a formally empty shell has one too.", "What a shell has below the lowest energy that is counted, as in the 2s bands of N, O and F, is left out, so its count can be short.", "Energies are from the Fermi level, and states are counted down to −12 eV, or −17 for Tl 6s. A shell may have gaps between its marks, so its centre is a mean and needn't be a level. Weight in a distant band can pull a mark far out, and the centre too.", "Densities of states are of both spins, and are converged to about 5%, except beside narrow peaks and in dips. Those at the Fermi level are averaged over about 0.1 eV, so beside a steep edge they take in its tail.", "The rest of the states lies in shells that aren't named, such as most elements' outer s, or in no orbital, as between the atoms. Most metals' empty p shells aren't projected on, so their neighbours' counts and shares take in part of that weight.", "These states are calculated without spin–orbit coupling, which would split Ir 5d and Tl 6p.", "The remaining notes are on the crystal's structure and ground state.", "Without a U, r²SCAN can turn an insulating oxide or halide with moments into a metal.", "The magnetic orders were compared without spin–orbit coupling, which is strong on Ir, and can change which is lowest.", "r²SCAN can give a metal moments that are too large, or that the real one lacks, and can choose the wrong order."], "caution": "The crystal's structure or ground state is in some doubt; see the notes after the results.", "structure": {"cell": {"a": 6.705, "c": 16.248}, "sites": [["Na", "9d", 0.5, 0, 0.5], ["Tl", "9e", 0.5, 0, 0], ["Ir", "3a", 0, 0, 0], ["O", "6c", 0, 0, 0.2565], ["O", "18h", 0.1434, 0.8566, 0.0667]], "relaxed_in": "r²SCAN", "starting_structure": "a calculated one from the Alexandria database"}, "values": {"filled_shells": {"Tl 6s": {"electrons_per_atom": 0.9, "centre_eV": -5.83, "lower_mark_eV": -7.0, "upper_mark_eV": -1.6}, "Tl 6p": {"electrons_per_atom": 0.7, "centre_eV": -4.12, "lower_mark_eV": -6.6, "upper_mark_eV": -2.0}, "Ir 5d": {"electrons_per_atom": 6.5, "centre_eV": -3.68, "lower_mark_eV": -6.5, "upper_mark_eV": -0.3}, "O 2p": {"electrons_per_atom": 4.9, "centre_eV": -3.35, "lower_mark_eV": -6.2, "upper_mark_eV": -1.5}}, "states_at_the_fermi_level_per_eV_per_atom": 0.25, "mean_states_per_eV_per_atom_in_ranges_from_the_fermi_level": {"−1.5 to 0 eV": 0.22, "−0.3 to 0 eV": 0.23, "0 to 0.3 eV": 0.22, "0 to 1.5 eV": 0.074}, "shares_at_the_fermi_level_percent": {"Ir 5d": 52, "O 2p": 37, "Tl 6s": 5, "Tl 6p": 3, "the rest": 3}, "states_at_the_fermi_level_per_eV_per_atom_of_its_element": {"Tl 6s": 0.063, "Tl 6p": 0.036, "Ir 5d": 1.98, "O 2p": 0.18}}, "ground_state": {"method": "r²SCAN", "program": "our DFT code", "energy_above_hull_meV_per_atom": 8, "magnetic_order": "ferromagnetic", "kind_of_order_is_decided_in_this_method": false}, "notes_on_the_results": {"notes": ["Within 1.5 eV of the Fermi level the density of states, per eV and atom and averaged over about 0.1 eV, is highest (0.64) at −0.45 eV. It stays above half of that from −0.68 to −0.33 eV. Unaveraged, it is under 0.002, as in a gap or a very light band, from about −1.52 to −1.07 eV.", "The remaining notes are on the crystal's structure and ground state.", "The magnetic order is undecided, since the lowest states are too close to rank with confidence.", "The Ir ions lie on a symmetry axis and, by a rough count from the net moment, may have their d level partly filled. Uniform strains that split it led to no clearly lower state, but no run started from a Jahn–Teller distortion that alternates from ion to ion. So r²SCAN could have missed a gap that needs such a distortion, or an order of the orbitals or charges.", "Spin–orbit coupling takes the ground state's density of states at the Fermi level from 0.25 to 0.34 per eV per atom.", "Spin–orbit coupling takes the ground state's largest spin moment from 0.52 to 0.35 μB."]}, "run_times": {"this_property": ["Our DFT code, r²SCAN single point with density of states (15 atoms, 7×7×7 k-mesh, 12×12×12 k-mesh for the density of states, spin-polarised): 65 s on 16 vCPUs (Intel Xeon)."]}}